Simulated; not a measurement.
{"series": "Loss of F from AlFₙ as a radical, in the gas", "what_changes": "the number of ligands, n", "about": "These values are gathered from the members' own records, and the series may have further members that aren't given here. A pair of members is compared in the methods that have both. The methods disagree on it if two put it in opposite orders, each by more than any stated margin, and it's otherwise too close to tell if one is within that margin. Signs are counted likewise. A percentage is null where the mean size is within the margin. Agreement between methods doesn't show that they're right.", "quantities": [{"quantity": "the reaction's enthalpy at 298 K, in kJ/mol", "methods_and_checks": ["Single points, in Gaussian bases, on PBE0-D3(BJ) structures, with shared vibrational and spin–orbit terms. CCSD(T) is in a triple-zeta basis, with MP2's correction to quadruple zeta. A member may never have been made. The check that follows covers only the members that are marked as within it. On 36 measured main-group bond enthalpies (nearly all to H, halogens or alkyls, and none of them to Ga or In), ωB97M-V is off by a mean of 10 kJ/mol (3.1%), and passes the marks that were set beforehand."], "members": [{"member": "AlF3", "ωB97M-V": 644.4, "PBE0-D3(BJ)": 616.8, "r²SCAN-D4": 629.1, "ωB97M(2)": 632.5, "CCSD(T)": 647.5}, {"member": "AlF2", "ωB97M-V": 418.6, "PBE0-D3(BJ)": 437.4, "r²SCAN-D4": 466.4, "ωB97M(2)": 429.6, "CCSD(T)": 439.1}, {"member": "AlF", "ωB97M-V": 680.3, "PBE0-D3(BJ)": 650.6, "r²SCAN-D4": 662.4, "ωB97M(2)": 674.0, "CCSD(T)": 669.6}], "agreement": {"margin": 4.0, "all methods": {"on_each_member's_sign": {"agree": 3, "disagree": 0}, "on_each_pair's_order": {"agree": 3, "disagree": 0}}, "PBE0-D3(BJ) against ωB97M-V": {"on_each_member's_sign": {"agree": 3, "disagree": 0}, "on_each_pair's_order": {"agree": 3, "disagree": 0}, "mean_difference": -12.8, "mean_absolute_difference_as_percent_of_the_mean_size": 4.4, "mean_absolute_difference_in_changes_between_members_as_percent_of_their_mean_size": 18.5}, "r²SCAN-D4 against ωB97M-V": {"on_each_member's_sign": {"agree": 3, "disagree": 0}, "on_each_pair's_order": {"agree": 3, "disagree": 0}, "mean_difference": 4.87, "mean_absolute_difference_as_percent_of_the_mean_size": 4.6, "mean_absolute_difference_in_changes_between_members_as_percent_of_their_mean_size": 25.1}, "ωB97M(2) against ωB97M-V": {"on_each_member's_sign": {"agree": 3, "disagree": 0}, "on_each_pair's_order": {"agree": 3, "disagree": 0}, "mean_difference": -2.4, "mean_absolute_difference_as_percent_of_the_mean_size": 1.7, "mean_absolute_difference_in_changes_between_members_as_percent_of_their_mean_size": 8.8}, "CCSD(T) against ωB97M-V": {"on_each_member's_sign": {"agree": 3, "disagree": 0}, "on_each_pair's_order": {"agree": 3, "disagree": 0}, "mean_difference": 4.3, "mean_absolute_difference_as_percent_of_the_mean_size": 2.0, "mean_absolute_difference_in_changes_between_members_as_percent_of_their_mean_size": 11.9}}}, {"quantity": "the length of the bond that breaks, in Å", "methods_and_checks": ["Relaxed in PBE0-D3(BJ), in the DFT code. On 33 measured gas-phase bond lengths, PBE0-D3(BJ) is off by a mean of 0.009 Å (0.5%), and passes the marks that were set beforehand."], "members": [{"member": "AlF3", "PBE0-D3(BJ)": 1.629}, {"member": "AlF2", "PBE0-D3(BJ)": 1.647}, {"member": "AlF", "PBE0-D3(BJ)": 1.666}]}]}